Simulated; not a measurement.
{"material": "amorphous SiO₂/largely crystalline HfO₂ with an oxide layer of 50% Ba and 50% Te", "family": "dipole layers between amorphous silica and largely crystalline hafnia", "design": {"dopant": "Te", "codopant": "Ba", "share": 50}, "added_cations_1e14_per_cm2": {"Ba": 3.63, "Te": 3.63}, "method": "Learned potentials made this structure. NEP89 quenched the two films, and PET-MAD relaxed them, and then, with every mass set to 25 u, melted the middle of the stack at 5000 K, held it at 3200 K for 4.5 ps, cooled it to 1400 K in 9 ps and then to 100 K, and relaxed it. r²SCAN at 500 eV (PAW, Γ point, dipole correction) then relaxed it for up to 12 steps, towards 0.12 eV/Å. Atoms tagged 0 stayed where the potentials put them, and those tagged 2 moved as one body. The undoped stacks' and crystalline oxides' values were calculated beforehand in the DFT code, with the same PAW files. A threshold shift is the vacuum step of a blank, which is the same stack with a layer of HfO₂, less this stack's.", "check_against_measurements": "This method missed its check: for six elements, differences between mean shifts were 0.32 V off, where 0.25 was allowed and predicting no change gives 0.44. That supports a large change's direction, and not its size. The other quantities are unchecked. No measured shift was compared for Ba. No measured shift was compared for Te.", "limits": "There is no silicon channel, gate metal or fixed charge, and the layer was put at the interface by hand. The potentials have no explicit long-range electrostatics. PET-MAD's energies favour large dipoles more than r²SCAN's do, so it probably exaggerates differences between layers. The slab's free faces can set its gap. The melt's height is fixed by an assumed volume for each oxide, which the added thickness mostly repeats.", "note": "This is one small glass. Its step scatters from glass to glass by 0.6 to 1.2 V, depending on the layer, so only the mean of many is a prediction. A state's shares are as the DFT code divides it among the atoms, and another division would give other shares.", "zero_of_the_shifts": "The blank only adds HfO₂ to HfO₂, which should shift nothing, yet its vacuum step lies 0.26 ± 0.05 V from that of the stack with no layer, for an unknown cause. So the zero of these shifts is unsure by about that much, and those from the blank were mostly more negative than the measured ones.", "threshold_shift_of_all_cells_V": {"mean": -1.042, "standard_error": 0.08, "cells": 127, "mean_from_the_stack_with_no_layer": -0.766}, "r2SCAN": {"vacuum_step_hafnia_less_silica_eV": 1.115, "slab_gap_eV": 2.732, "highest_filled_state_shares": {"O": 0.84, "Si": 0.0, "Hf": 0.04, "Ba": 0.0, "Te": 0.11}, "lowest_empty_state_shares": {"O": 0.52, "Si": 0.06, "Hf": 0.01, "Ba": 0.02, "Te": 0.39}, "threshold_shift_V": -2.972, "largest_force_left_eV_per_angstrom": 0.164, "dopants": {"Ba": {"effective_coordination_number": 6.01, "oxygen_bond_angstrom": 2.708, "share_of_its_oxygens_on_Si": 0.55, "share_of_its_oxygens_on_Hf": 0.32}, "Te": {"effective_coordination_number": 3.41, "oxygen_bond_angstrom": 1.935, "share_of_its_oxygens_on_Si": 0.43, "share_of_its_oxygens_on_Hf": 0.36}}, "Si_O_Si_bridges": 43, "oxygens_on_one_Si": 10, "O_O_bonds": 0}, "structure_from_the_learned_potentials": {"cell_angstrom": [10.5, 10.5, 30.0], "elements": "O O Si O Si O O O O O Si Si O O O O O O O Si O O Si O O O O O Si O O O O Si O Si O Si O O Si O O O Si O O O Si O Si Si Si Si Si O O O O O O O O O Si Si Si Si O Si O Si Hf O O O Hf Hf O O O O O O Hf Hf O O O O O O O O O O O O O O O Hf Hf O O Hf Hf O O Hf Hf O O O Hf O O Hf Hf Hf O Hf O O O O O Hf O O Hf Hf O Hf O O O O Hf Hf O O Hf Hf Ba O O O Ba Te Te O O Ba O O O O Te Te Ba O O O", "tags": "00010011011110000011101100110101000001010110010010111111110011111000000011221221212122212111122122222211211112222122112211212112221121111212111211111111111111111111", "positions_angstrom": [[3.497, 2.172, 6.331], [4.709, 10.22, 8.658], [0.591, 2.062, 8.693], [7.285, 2.448, 9.352], [2.102, 1.363, 6.341], [1.678, 7.81, 5.234], [0.815, 2.194, 10.287], [4.838, 5.345, 13.006], [9.574, 1.588, 8.35], [8.646, 0.468, 10.545], [6.939, 3.942, 9.75], [8.403, 5.684, 11.527], [5.716, 4.086, 10.848], [1.025, 2.388, 5.676], [9.637, 4.157, 6.424], [4.038, 8.484, 5.886], [7.383, 0.137, 8.3], [5.687, 0.768, 6.491], [4.749, 8.671, 10.804], [5.438, 5.558, 11.535], [9.528, 6.474, 10.618], [10.448, 8.305, 8.966], [4.499, 1.001, 9.617], [9.095, 5.519, 12.934], [1.365, 6.654, 7.614], [8.922, 6.267, 8.045], [8.148, 8.414, 9.871], [2.351, 7.832, 9.896], [2.509, 8.99, 5.992], [4.762, 1.175, 15.253], [2.26, 10.498, 5.466], [3.023, 0.949, 10.195], [4.19, 7.248, 8.262], [8.236, 1.189, 9.168], [9.948, 6.637, 5.699], [6.011, 10.142, 7.633], [7.526, 5.428, 6.004], [3.966, 7.591, 9.864], [5.747, 3.474, 6.406], [3.068, 9.582, 15.023], [4.978, 2.168, 6.946], [8.25, 4.363, 10.589], [6.875, 6.327, 11.557], [4.911, 2.234, 8.589], [9.001, 5.64, 6.553], [7.066, 9.412, 11.974], [5.216, 6.1, 6.366], [1.629, 1.094, 7.89], [1.979, 1.569, 11.287], [0.963, 3.523, 8.053], [4.632, 10.135, 14.902], [9.207, 7.328, 9.269], [5.51, 9.765, 11.757], [3.976, 5.598, 14.408], [8.432, 9.468, 11.113], [4.257, 6.199, 10.638], [5.627, 9.27, 15.839], [2.688, 2.699, 12.133], [6.573, 4.87, 8.459], [2.074, 9.091, 7.544], [10.462, 3.171, 13.143], [5.45, 0.731, 10.949], [1.336, 0.315, 12.088], [4.488, 4.515, 15.426], [0.531, 9.683, 12.906], [6.244, 4.941, 6.852], [4.938, 7.596, 6.894], [1.471, 7.997, 8.539], [6.199, 8.6, 7.166], [1.042, 6.544, 6.015], [1.518, 5.007, 5.731], [0.704, 3.779, 6.451], [9.76, 8.944, 20.566], [4.49, 2.522, 21.012], [6.27, 6.458, 22.951], [9.77, 3.935, 22.762], [6.197, 3.79, 20.627], [8.02, 5.343, 23.244], [8.015, 9.222, 24.697], [7.978, 10.302, 21.03], [6.27, 3.934, 22.76], [7.975, 2.59, 20.846], [2.769, 6.458, 22.953], [9.69, 2.241, 15.609], [4.519, 5.344, 23.243], [1.018, 0.095, 23.229], [8.023, 6.783, 24.764], [8.37, 5.95, 17.145], [9.769, 1.215, 22.943], [1.0, 10.336, 21.062], [7.652, 0.818, 17.402], [2.847, 2.297, 19.05], [4.538, 5.008, 21.118], [4.517, 9.223, 24.701], [4.52, 6.782, 24.766], [7.944, 5.104, 21.091], [6.267, 9.186, 22.748], [4.518, 3.969, 24.712], [9.77, 6.461, 22.942], [4.517, 1.527, 24.758], [9.77, 9.189, 22.746], [6.27, 7.933, 24.334], [6.959, 9.474, 17.284], [2.821, 10.26, 19.15], [2.769, 9.184, 22.747], [7.988, 6.235, 19.3], [8.079, 1.134, 19.395], [1.007, 5.06, 21.152], [6.133, 2.289, 19.09], [1.018, 5.343, 23.242], [9.77, 7.931, 24.328], [1.02, 3.969, 24.714], [1.019, 1.527, 24.76], [6.699, 7.836, 18.602], [2.769, 7.932, 24.334], [2.768, 1.21, 22.942], [9.746, 10.287, 19.16], [4.461, 1.157, 19.582], [9.769, 2.677, 24.341], [6.269, 2.676, 24.34], [7.566, 3.299, 14.064], [9.771, 3.611, 20.67], [8.018, 3.969, 24.716], [8.035, 7.762, 20.758], [2.768, 3.934, 22.758], [1.051, 2.552, 20.787], [1.166, 6.702, 17.378], [4.518, 0.094, 23.228], [1.014, 6.782, 24.764], [6.269, 1.21, 22.945], [1.035, 1.099, 19.302], [2.808, 3.781, 20.621], [8.019, 1.527, 24.762], [2.823, 9.008, 20.675], [1.144, 7.83, 20.444], [2.391, 5.827, 13.954], [0.177, 10.227, 14.414], [1.018, 9.222, 24.7], [0.915, 6.154, 19.324], [8.019, 0.097, 23.228], [4.536, 10.317, 21.152], [4.434, 7.89, 20.267], [6.235, 8.834, 20.555], [2.769, 2.676, 24.338], [6.657, 3.172, 16.694], [9.668, 7.556, 18.756], [8.626, 8.771, 16.532], [4.108, 7.16, 14.986], [4.471, 6.396, 18.01], [2.239, 7.811, 14.833], [9.298, 3.932, 14.375], [9.744, 5.024, 19.229], [4.89, 9.968, 13.225], [1.262, 4.865, 11.755], [1.496, 8.335, 13.08], [0.991, 0.754, 17.14], [9.706, 9.182, 12.08], [2.607, 5.126, 19.12], [9.73, 7.212, 16.732], [0.839, 1.348, 15.406], [5.135, 2.55, 13.25], [6.435, 4.965, 18.927], [6.078, 10.229, 19.096], [9.761, 2.266, 19.064]]}, "structure_after_r2SCAN": {"cell_angstrom": [10.5, 10.5, 30.0], "elements": "O O Si O Si O O O O O Si Si O O O O O O O Si O O Si O O O O O Si O O O O Si O Si O Si O O Si O O O Si O O O Si O Si Si Si Si Si O O O O O O O O O Si Si Si Si O Si O Si Hf O O O Hf Hf O O O O O O Hf Hf O O O O O O O O O O O O O O O Hf Hf O O Hf Hf O O Hf Hf O O O Hf O O Hf Hf Hf O Hf O O O O O Hf O O Hf Hf O Hf O O O O Hf Hf O O Hf Hf Ba O O O Ba Te Te O O Ba O O O O Te Te Ba O O O", "tags": "00010011011110000011101100110101000001010110010010111111110011111000000011221221212122212111122122222211211112222122112211212112221121111212111211111111111111111111", "positions_angstrom": [[3.497, 2.172, 6.331], [4.709, 10.22, 8.658], [0.591, 2.062, 8.693], [7.286, 2.45, 9.323], [2.102, 1.363, 6.341], [1.678, 7.81, 5.234], [0.797, 2.14, 10.281], [4.792, 5.343, 13.042], [9.574, 1.588, 8.35], [8.619, 0.452, 10.538], [6.916, 3.928, 9.753], [8.379, 5.651, 11.534], [5.705, 4.051, 10.86], [1.025, 2.388, 5.676], [9.637, 4.157, 6.424], [4.038, 8.484, 5.886], [7.383, 0.137, 8.3], [5.687, 0.768, 6.491], [4.778, 8.638, 10.71], [5.41, 5.51, 11.576], [9.484, 6.49, 10.634], [10.448, 8.305, 8.966], [4.495, 1.001, 9.611], [9.092, 5.324, 12.896], [1.365, 6.654, 7.614], [8.922, 6.267, 8.045], [8.091, 8.406, 9.793], [2.35, 7.806, 9.883], [2.509, 8.99, 5.992], [4.72, 0.821, 15.269], [2.26, 10.498, 5.466], [3.021, 0.946, 10.175], [4.19, 7.248, 8.262], [8.236, 1.189, 9.168], [9.948, 6.637, 5.699], [6.011, 10.142, 7.633], [7.526, 5.428, 6.004], [3.958, 7.539, 9.862], [5.747, 3.474, 6.406], [2.955, 9.306, 14.864], [4.978, 2.168, 6.946], [8.249, 4.375, 10.528], [6.85, 6.276, 11.596], [4.911, 2.234, 8.589], [9.001, 5.64, 6.553], [7.029, 9.382, 11.94], [5.216, 6.1, 6.366], [1.629, 1.094, 7.89], [1.936, 1.461, 11.284], [0.963, 3.523, 8.053], [4.532, 9.841, 14.743], [9.195, 7.33, 9.273], [5.484, 9.738, 11.679], [3.756, 5.407, 14.35], [8.379, 9.436, 11.059], [4.263, 6.158, 10.636], [5.525, 8.762, 15.377], [2.587, 2.586, 12.174], [6.573, 4.87, 8.459], [2.074, 9.091, 7.544], [10.295, 2.817, 13.012], [5.464, 0.718, 10.906], [1.325, 0.127, 11.957], [4.047, 4.116, 15.182], [0.485, 9.519, 12.779], [6.244, 4.941, 6.852], [4.938, 7.596, 6.894], [1.471, 7.997, 8.539], [6.199, 8.6, 7.166], [1.042, 6.544, 6.015], [1.518, 5.007, 5.731], [0.704, 3.779, 6.451], [9.361, 7.814, 20.313], [4.072, 1.395, 20.721], [5.834, 5.314, 22.67], [9.334, 2.791, 22.481], [5.781, 2.679, 20.354], [7.584, 4.198, 22.963], [7.58, 8.078, 24.416], [7.531, 9.153, 20.764], [5.834, 2.789, 22.479], [7.548, 1.472, 20.636], [2.334, 5.313, 22.672], [9.474, 1.868, 15.536], [4.083, 4.199, 22.962], [0.582, -1.049, 22.948], [7.587, 5.639, 24.483], [8.065, 4.914, 16.817], [9.333, 0.07, 22.662], [0.594, 9.202, 20.799], [7.378, -0.267, 17.196], [2.409, 1.174, 18.795], [4.11, 3.886, 20.789], [4.081, 8.079, 24.42], [4.084, 5.638, 24.486], [7.535, 3.99, 20.789], [5.831, 8.042, 22.467], [4.082, 2.825, 24.432], [9.334, 5.316, 22.661], [4.082, 0.383, 24.477], [9.334, 8.045, 22.465], [5.834, 6.788, 24.053], [6.619, 8.454, 16.998], [2.379, 9.143, 18.848], [2.334, 8.039, 22.466], [7.584, 5.158, 18.994], [7.655, 0.02, 19.22], [0.567, 3.942, 20.86], [5.752, 1.185, 18.833], [0.582, 4.199, 22.961], [9.334, 6.786, 24.048], [0.584, 2.825, 24.433], [0.583, 0.382, 24.479], [6.299, 6.752, 18.284], [2.334, 6.788, 24.053], [2.333, 0.066, 22.661], [9.346, 9.189, 18.936], [4.053, 0.053, 19.288], [9.334, 1.532, 24.06], [5.833, 1.532, 24.059], [7.461, 2.942, 13.884], [9.328, 2.534, 20.403], [7.582, 2.825, 24.435], [7.618, 6.64, 20.465], [2.332, 2.789, 22.477], [0.608, 1.43, 20.552], [0.826, 5.689, 17.136], [4.082, -1.05, 22.947], [0.579, 5.638, 24.483], [5.833, 0.066, 22.664], [0.604, 0.005, 19.103], [2.377, 2.64, 20.352], [7.583, 0.383, 24.481], [2.405, 7.901, 20.395], [0.736, 6.705, 20.176], [2.255, 5.814, 13.738], [0.02, 10.084, 14.229], [0.582, 8.078, 24.419], [0.502, 5.032, 19.055], [7.583, -1.048, 22.947], [4.112, 9.199, 20.847], [4.015, 6.78, 19.984], [5.812, 7.721, 20.263], [2.333, 1.532, 24.057], [6.801, 2.159, 16.612], [9.279, 6.478, 18.472], [8.28, 7.735, 16.265], [3.793, 6.788, 15.263], [4.04, 5.217, 17.837], [2.026, 7.6, 14.811], [9.165, 3.551, 14.272], [9.325, 3.93, 18.921], [4.724, 9.91, 13.065], [1.043, 4.665, 11.744], [1.382, 8.166, 13.021], [0.517, -0.089, 16.922], [9.668, 9.054, 11.94], [2.126, 3.928, 18.806], [9.424, 6.215, 16.479], [0.628, 0.959, 15.455], [4.952, 2.414, 13.338], [6.083, 3.845, 18.623], [5.671, 9.132, 18.792], [9.307, 1.187, 18.826]]}, "run_times": ["melt and quench of 2 cells with the learned potential PET-MAD, 64 runs (164 atoms): 2,436 to 5,922 s each on 4 vCPUs (AMD EPYC, Intel Xeon).", "r²SCAN relaxation, 127 runs (164 atoms): 134 to 1,048 s each on 16 vCPUs (AMD EPYC, Intel Xeon).", "HSE06 single point, 4 runs (164 atoms): 400 to 877 s each on 16 vCPUs (AMD EPYC, Intel Xeon)."]}